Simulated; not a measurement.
{"series": "Ions by the loss of Cl from GaMeₙCl, in the gas", "what_changes": "the number of Me ligands, n", "about": "These values are gathered from the members' own records, and the series may have further members that aren't given here. A pair of members is compared in the methods that have both. The methods disagree on it if two put it in opposite orders, each by more than any stated margin, and it's otherwise too close to tell if one is within that margin. Signs are counted likewise. A percentage is null where the mean size is within the margin. Agreement between methods doesn't show that they're right.", "quantities": [{"quantity": "the threshold at 0 K of dissociative attachment, with the electron on what is lost, in eV", "methods_and_checks": ["A threshold is the least energy that an electron has to bring for the parts at rest, with no barrier or resonance calculated, and a negative one means that the step gives out energy. Single points in PySCF, in a triple-zeta basis with diffuse functions (quadruple zeta for CCSD(T)), on ωB97X-D3(BJ) structures, with a shared spin–orbit shift and, unless the value is vertical, zero-point energy. A member may never have been made. Each ion has the lowest form that any start reached. Other isomers weren't searched for, and may lie lower. Thresholds of attachment aren't checked against measurements."], "members": [{"member": "e⁻ + GaCl → Ga + Cl⁻", "ωB97M-V": 1.17, "PBE0-D3(BJ)": 1.21, "r²SCAN-D4": 1.23, "B2GP-PLYP-D3(BJ)": 1.23, "CCSD(T)": 1.19}, {"member": "e⁻ + GaMeCl → GaMe + Cl⁻", "ωB97M-V": -0.7, "PBE0-D3(BJ)": -0.5, "r²SCAN-D4": -0.4, "B2GP-PLYP-D3(BJ)": -0.58, "CCSD(T)": -0.67}, {"member": "e⁻ + GaMe2Cl → GaMe2 + Cl⁻", "ωB97M-V": 1.13, "PBE0-D3(BJ)": 1.14, "r²SCAN-D4": 1.12, "B2GP-PLYP-D3(BJ)": 1.19, "CCSD(T)": 1.21}], "agreement": {"margin": 0.05, "all methods": {"on_each_member's_sign": {"agree": 3, "disagree": 0}, "on_each_pair's_order": {"agree": 2, "disagree": 0, "too_close_to_tell": 1}}, "PBE0-D3(BJ) against ωB97M-V": {"on_each_member's_sign": {"agree": 3, "disagree": 0}, "on_each_pair's_order": {"agree": 2, "disagree": 0, "too_close_to_tell": 1}, "mean_difference": 0.0833, "mean_absolute_difference_as_percent_of_the_mean_size": 8.3, "mean_absolute_difference_in_changes_between_members_as_percent_of_their_mean_size": 10.2}, "r²SCAN-D4 against ωB97M-V": {"on_each_member's_sign": {"agree": 3, "disagree": 0}, "on_each_pair's_order": {"agree": 2, "disagree": 0, "too_close_to_tell": 1}, "mean_difference": 0.117, "mean_absolute_difference_as_percent_of_the_mean_size": 12.3, "mean_absolute_difference_in_changes_between_members_as_percent_of_their_mean_size": 16.6}, "B2GP-PLYP-D3(BJ) against ωB97M-V": {"on_each_member's_sign": {"agree": 3, "disagree": 0}, "on_each_pair's_order": {"agree": 2, "disagree": 0, "too_close_to_tell": 1}, "mean_difference": 0.08, "mean_absolute_difference_as_percent_of_the_mean_size": 8.0, "mean_absolute_difference_in_changes_between_members_as_percent_of_their_mean_size": 3.2}, "CCSD(T) against ωB97M-V": {"on_each_member's_sign": {"agree": 3, "disagree": 0}, "on_each_pair's_order": {"agree": 2, "disagree": 0, "too_close_to_tell": 1}, "mean_difference": 0.0433, "mean_absolute_difference_as_percent_of_the_mean_size": 4.3, "mean_absolute_difference_in_changes_between_members_as_percent_of_their_mean_size": 3.2}}}, {"quantity": "the threshold at 0 K of dissociative ionisation, in eV", "methods_and_checks": ["A threshold is the least energy that an electron has to bring for the parts at rest, with no barrier or resonance calculated, and a negative one means that the step gives out energy. Single points in PySCF, in a triple-zeta basis with diffuse functions (quadruple zeta for CCSD(T)), on ωB97X-D3(BJ) structures, with a shared spin–orbit shift and, unless the value is vertical, zero-point energy. A member may never have been made. Each ion has the lowest form that any start reached. Other isomers weren't searched for, and may lie lower. The check that follows covers only the members that are marked as within it. On 16 measured thresholds of dissociative ionisation (of halomethanes, three hydrides and three carbonyls), ωB97M-V is off by a mean of 0.25 eV (2.1%), which passes the limit of 3% that was set beforehand, as do its trends."], "members": [{"member": "e⁻ + GaCl → Ga⁺ + Cl + 2 e⁻", "ωB97M-V": 10.67, "PBE0-D3(BJ)": 10.77, "r²SCAN-D4": 10.96, "B2GP-PLYP-D3(BJ)": 10.69, "CCSD(T)": 10.69}, {"member": "e⁻ + GaMeCl → GaMe⁺ + Cl + 2 e⁻", "ωB97M-V": 10.7, "PBE0-D3(BJ)": 10.74, "r²SCAN-D4": 10.89, "B2GP-PLYP-D3(BJ)": 10.69, "CCSD(T)": 10.74}, {"member": "e⁻ + GaMe2Cl → GaMe2⁺ + Cl + 2 e⁻", "ωB97M-V": 10.6, "PBE0-D3(BJ)": 10.57, "r²SCAN-D4": 10.69, "B2GP-PLYP-D3(BJ)": 10.57, "CCSD(T)": 10.69}], "agreement": {"margin": 0.05, "all methods": {"on_each_member's_sign": {"agree": 3, "disagree": 0}, "on_each_pair's_order": {"agree": 0, "disagree": 0, "too_close_to_tell": 3}}, "PBE0-D3(BJ) against ωB97M-V": {"on_each_member's_sign": {"agree": 3, "disagree": 0}, "on_each_pair's_order": {"agree": 2, "disagree": 0, "too_close_to_tell": 1}, "mean_difference": 0.0367, "mean_absolute_difference_as_percent_of_the_mean_size": 0.5, "mean_absolute_difference_in_changes_between_members_as_percent_of_their_mean_size": 130.0}, "r²SCAN-D4 against ωB97M-V": {"on_each_member's_sign": {"agree": 3, "disagree": 0}, "on_each_pair's_order": {"agree": 2, "disagree": 0, "too_close_to_tell": 1}, "mean_difference": 0.19, "mean_absolute_difference_as_percent_of_the_mean_size": 1.8, "mean_absolute_difference_in_changes_between_members_as_percent_of_their_mean_size": 200.0}, "B2GP-PLYP-D3(BJ) against ωB97M-V": {"on_each_member's_sign": {"agree": 3, "disagree": 0}, "on_each_pair's_order": {"agree": 2, "disagree": 0, "too_close_to_tell": 1}, "mean_difference": -0.00667, "mean_absolute_difference_as_percent_of_the_mean_size": 0.2, "mean_absolute_difference_in_changes_between_members_as_percent_of_their_mean_size": 50.0}, "CCSD(T) against ωB97M-V": {"on_each_member's_sign": {"agree": 3, "disagree": 0}, "on_each_pair's_order": {"agree": 0, "disagree": 0, "too_close_to_tell": 3}, "mean_difference": 0.05, "mean_absolute_difference_as_percent_of_the_mean_size": 0.5, "mean_absolute_difference_in_changes_between_members_as_percent_of_their_mean_size": 70.0}}}, {"quantity": "the threshold at 0 K of dissociative attachment, with the electron on what remains, in eV", "methods_and_checks": ["A threshold is the least energy that an electron has to bring for the parts at rest, with no barrier or resonance calculated, and a negative one means that the step gives out energy. Single points in PySCF, in a triple-zeta basis with diffuse functions (quadruple zeta for CCSD(T)), on ωB97X-D3(BJ) structures, with a shared spin–orbit shift and, unless the value is vertical, zero-point energy. A member may never have been made. Each ion has the lowest form that any start reached. Other isomers weren't searched for, and may lie lower. Thresholds of attachment aren't checked against measurements."], "members": [{"member": "e⁻ + GaCl → Ga⁻ + Cl", "note": "One determinant may give only part of the spin–orbit lowering of the free Ga⁻, so thresholds that produce it may be too high.", "ωB97M-V": 4.58, "PBE0-D3(BJ)": 4.4, "r²SCAN-D4": 4.38, "B2GP-PLYP-D3(BJ)": 4.57, "CCSD(T)": 4.46}, {"member": "e⁻ + GaMe2Cl → GaMe2⁻ + Cl", "ωB97M-V": 3.74, "PBE0-D3(BJ)": 3.78, "r²SCAN-D4": 3.8, "B2GP-PLYP-D3(BJ)": 3.77, "CCSD(T)": 3.68}], "agreement": {"margin": 0.05, "all methods": {"on_each_member's_sign": {"agree": 2, "disagree": 0}, "on_each_pair's_order": {"agree": 1, "disagree": 0}}, "PBE0-D3(BJ) against ωB97M-V": {"on_each_member's_sign": {"agree": 2, "disagree": 0}, "on_each_pair's_order": {"agree": 1, "disagree": 0}, "mean_difference": -0.07, "mean_absolute_difference_as_percent_of_the_mean_size": 2.6, "mean_absolute_difference_in_changes_between_members_as_percent_of_their_mean_size": 26.2}, "r²SCAN-D4 against ωB97M-V": {"on_each_member's_sign": {"agree": 2, "disagree": 0}, "on_each_pair's_order": {"agree": 1, "disagree": 0}, "mean_difference": -0.07, "mean_absolute_difference_as_percent_of_the_mean_size": 3.1, "mean_absolute_difference_in_changes_between_members_as_percent_of_their_mean_size": 31.0}, "B2GP-PLYP-D3(BJ) against ωB97M-V": {"on_each_member's_sign": {"agree": 2, "disagree": 0}, "on_each_pair's_order": {"agree": 1, "disagree": 0}, "mean_difference": 0.01, "mean_absolute_difference_as_percent_of_the_mean_size": 0.5, "mean_absolute_difference_in_changes_between_members_as_percent_of_their_mean_size": 4.8}, "CCSD(T) against ωB97M-V": {"on_each_member's_sign": {"agree": 2, "disagree": 0}, "on_each_pair's_order": {"agree": 1, "disagree": 0}, "mean_difference": -0.09, "mean_absolute_difference_as_percent_of_the_mean_size": 2.2, "mean_absolute_difference_in_changes_between_members_as_percent_of_their_mean_size": 7.1}}}]}